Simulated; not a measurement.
{"material": "amorphous SiO₂/largely crystalline HfO₂ with an oxide layer of 75% Tc and 25% B", "family": "dipole layers between amorphous silica and largely crystalline hafnia", "design": {"dopant": "B", "codopant": "Tc", "share": 75}, "added_cations_1e14_per_cm2": {"B": 1.81, "Tc": 5.44}, "method": "Learned potentials made this structure. NEP89 quenched the two films, and PET-MAD relaxed them, and then, with every mass set to 25 u, melted the middle of the stack at 5000 K, held it at 3200 K for 4.5 ps, cooled it to 1400 K in 9 ps and then to 100 K, and relaxed it. r²SCAN at 500 eV (PAW, Γ point, dipole correction) then relaxed it for up to 12 steps, towards 0.12 eV/Å. Atoms tagged 0 stayed where the potentials put them, and those tagged 2 moved as one body. The undoped stacks' and crystalline oxides' values were calculated beforehand in the DFT code, with the same PAW files. A threshold shift is the vacuum step of a blank, which is the same stack with a layer of HfO₂, less this stack's. In trials with Tc alone, no chain of bonds joined the silica to the hafnia in 8 of 11 cells. The shift of such a cell is that of two separate faces with the oxide between them, and not of a bonded gate stack.", "check_against_measurements": "This method missed its check: for six elements, differences between mean shifts were 0.32 V off, where 0.25 was allowed and predicting no change gives 0.44. That supports a large change's direction, and not its size. The other quantities are unchecked. No measured shift was compared for B. No measured shift was compared for Tc.", "limits": "There is no silicon channel, gate metal or fixed charge, and the layer was put at the interface by hand. The potentials have no explicit long-range electrostatics. PET-MAD's energies favour large dipoles more than r²SCAN's do, so it probably exaggerates differences between layers. The slab's free faces can set its gap. The melt's height is fixed by an assumed volume for each oxide, which the added thickness mostly repeats.", "note": "This is one small glass. Its step scatters from glass to glass by 0.6 to 1.2 V, depending on the layer, so only the mean of many is a prediction. A state's shares are as the DFT code divides it among the atoms, and another division would give other shares.", "zero_of_the_shifts": "The blank only adds HfO₂ to HfO₂, which should shift nothing, yet its vacuum step lies 0.26 ± 0.05 V from that of the stack with no layer, for an unknown cause. So the zero of these shifts is unsure by about that much, and those from the blank were mostly more negative than the measured ones.", "r2SCAN": {"vacuum_step_hafnia_less_silica_eV": -0.242, "slab_gap_eV": 1.186, "highest_filled_state_shares": {"Si": 0.0, "O": 0.95, "Hf": 0.04, "Tc": 0.0, "B": 0.0}, "lowest_empty_state_shares": {"Si": 0.0, "O": 0.47, "Hf": 0.01, "Tc": 0.51, "B": 0.01}, "threshold_shift_V": -1.177, "largest_force_left_eV_per_angstrom": 0.393, "dopants": {"B": {"effective_coordination_number": 2.48, "oxygen_bond_angstrom": 1.314, "share_of_its_oxygens_on_Si": 0.2, "share_of_its_oxygens_on_Hf": 0.2}, "Tc": {"effective_coordination_number": 3.9, "oxygen_bond_angstrom": 1.723, "share_of_its_oxygens_on_Si": 0.19, "share_of_its_oxygens_on_Hf": 0.23}}, "Si_O_Si_bridges": 45, "oxygens_on_one_Si": 6, "O_O_bonds": 0}, "structure_from_the_learned_potentials": {"cell_angstrom": [10.5, 10.5, 32.0], "elements": "Si O O Si Si Si Si O O Si Si O Si O O O O O O Si O O Si O O O O Si O Si O Si O O O O O O Si O O O Si O Si O Si Si O Si O Si Si O O Si O O O O O O O Si O Si O O O O O O O O O Hf Hf Hf O O O Hf O Hf O Hf O Hf Hf Hf O O O Hf O O Hf Hf O O Hf Hf O O O Hf O O Hf O O Hf O O O O O Hf Hf O O Hf O O Hf O O Hf Hf O O O O O O O O O O O Hf O O O O O O Tc Tc O O O O O O O O O B O O O Tc B Tc O O Tc O O O O O Tc O O", "tags": "00011000001101010111011001100101111101110100111110001101111001001010101012121222221222212211211211212121112211121121212211221222211121121121112211111111111111111111111111111111", "positions_angstrom": [[0.76, 0.581, 6.186], [4.452, 4.374, 8.352], [8.65, 3.185, 7.075], [3.901, 3.672, 12.303], [9.831, 4.539, 10.843], [4.683, 7.5, 6.885], [5.706, 1.906, 6.278], [0.191, 9.733, 6.893], [2.17, 0.05, 5.533], [8.631, 1.666, 6.486], [7.676, 6.718, 11.096], [5.564, 0.972, 12.002], [9.533, 9.768, 8.035], [0.731, 4.927, 14.092], [4.379, 6.017, 6.273], [0.849, 4.665, 11.411], [1.183, 1.844, 7.111], [1.215, 1.139, 10.626], [9.221, 3.24, 11.555], [9.321, 2.167, 12.729], [5.341, 3.475, 6.014], [5.395, 10.084, 9.842], [6.42, 7.81, 12.714], [3.704, 10.429, 7.788], [3.813, 7.754, 8.241], [3.312, 10.353, 11.58], [1.242, 7.873, 9.684], [9.352, 4.511, 7.679], [2.787, 3.875, 6.375], [1.522, 5.368, 12.733], [4.206, 8.718, 5.895], [0.571, 3.532, 14.888], [9.958, 10.022, 9.587], [0.297, 4.882, 18.939], [5.28, 8.847, 12.318], [9.057, 8.461, 15.106], [7.197, 1.58, 5.736], [7.825, 8.162, 11.899], [3.256, 4.342, 9.409], [9.003, 5.851, 11.305], [8.646, 0.603, 7.728], [4.043, 4.148, 10.773], [1.56, 3.396, 7.323], [2.054, 3.38, 8.868], [2.79, 7.335, 9.404], [3.042, 4.878, 12.994], [1.614, 8.056, 11.318], [2.765, 1.287, 11.033], [3.228, 7.844, 10.909], [7.62, 7.162, 8.034], [9.89, 1.242, 5.493], [4.726, 0.668, 8.819], [4.903, 10.095, 11.413], [2.891, 2.382, 12.207], [8.622, 8.436, 8.031], [0.068, 0.041, 10.979], [7.222, 6.819, 9.557], [3.769, 1.589, 9.78], [5.522, 1.847, 15.086], [9.582, 4.357, 9.275], [0.354, 4.46, 7.044], [0.772, 9.333, 11.8], [4.675, 0.869, 5.559], [4.265, 4.461, 6.728], [9.51, 0.727, 12.025], [3.661, 10.243, 6.163], [2.541, 5.769, 9.334], [8.454, 5.859, 7.45], [1.347, 6.951, 12.476], [5.608, 1.663, 7.895], [2.094, 3.325, 20.468], [6.298, 7.531, 7.147], [2.192, 5.048, 22.522], [6.471, 1.621, 26.505], [10.413, 2.451, 13.887], [5.033, 1.62, 24.979], [6.063, 1.474, 21.108], [10.288, 5.116, 24.975], [6.145, 10.369, 24.692], [8.916, 5.114, 26.443], [3.619, 6.876, 24.5], [10.283, 1.62, 24.976], [7.498, 5.102, 22.689], [5.031, 8.622, 24.985], [3.617, 10.373, 24.497], [7.618, 10.369, 26.077], [8.878, 3.36, 24.492], [3.316, 6.884, 22.374], [7.621, 6.868, 26.077], [7.622, 3.365, 26.075], [5.4, 1.376, 18.932], [10.01, 5.154, 22.829], [3.66, 8.625, 26.457], [0.645, 5.207, 21.138], [7.466, 8.602, 22.595], [8.871, 6.87, 24.493], [3.301, 10.363, 22.379], [8.588, 10.329, 22.366], [1.219, 8.62, 26.504], [0.705, 10.392, 16.636], [2.368, 6.87, 26.082], [8.571, 3.328, 22.377], [6.154, 3.368, 24.684], [10.004, 1.585, 22.831], [9.924, 10.382, 20.883], [3.339, 3.385, 22.378], [0.905, 3.368, 24.684], [6.477, 5.116, 26.505], [0.693, 1.561, 21.111], [2.214, 8.621, 22.641], [2.976, 5.62, 18.986], [2.37, 3.368, 26.078], [4.475, 3.753, 20.634], [1.908, 10.364, 20.891], [0.898, 6.87, 24.691], [4.7, 10.351, 20.995], [0.896, 10.371, 24.691], [8.587, 6.886, 22.37], [2.366, 10.371, 26.081], [8.912, 8.62, 26.447], [7.485, 1.577, 22.601], [5.967, 8.586, 21.115], [3.661, 1.62, 26.453], [3.626, 3.366, 24.496], [6.055, 5.181, 21.276], [6.146, 6.871, 24.694], [1.225, 5.117, 26.504], [10.282, 8.621, 24.977], [5.037, 5.117, 24.98], [4.734, 8.583, 22.835], [5.692, 8.6, 19.054], [10.007, 8.611, 22.812], [8.868, 10.371, 24.49], [4.768, 5.05, 22.864], [4.782, 1.773, 22.723], [6.472, 8.619, 26.507], [7.177, 6.812, 20.838], [4.566, 7.08, 17.387], [1.219, 1.623, 26.506], [7.014, 3.356, 20.875], [0.759, 8.619, 21.142], [4.732, 3.83, 18.122], [3.665, 5.119, 26.449], [8.911, 1.615, 26.45], [8.862, 10.298, 17.988], [3.523, 1.63, 16.656], [3.359, 10.002, 18.412], [4.5, 0.503, 17.718], [9.795, 5.065, 17.556], [1.884, 6.894, 20.876], [4.698, 6.8, 20.946], [8.367, 5.77, 15.136], [1.96, 2.876, 15.423], [6.879, 0.05, 13.88], [7.9, 2.408, 13.529], [10.191, 3.824, 16.248], [2.202, 1.715, 22.541], [10.024, 3.362, 20.975], [5.139, 7.803, 18.206], [6.42, 7.71, 14.326], [0.523, 1.344, 18.953], [7.184, 10.34, 20.81], [3.347, 4.016, 19.062], [2.544, 2.596, 16.611], [6.273, 1.606, 13.62], [9.923, 6.856, 20.868], [8.218, 4.903, 18.076], [7.844, 7.355, 15.443], [10.062, 6.643, 17.07], [6.347, 6.319, 12.003], [7.371, 7.505, 17.041], [5.502, 10.123, 16.713], [5.282, 3.259, 12.988], [0.03, 10.335, 18.177], [2.213, 3.253, 17.763], [0.584, 8.868, 18.968]]}, "structure_after_r2SCAN": {"cell_angstrom": [10.5, 10.5, 32.0], "elements": "Si O O Si Si Si Si O O Si Si O Si O O O O O O Si O O Si O O O O Si O Si O Si O O O O O O Si O O O Si O Si O Si Si O Si O Si Si O O Si O O O O O O O Si O Si O O O O O O O O O Hf Hf Hf O O O Hf O Hf O Hf O Hf Hf Hf O O O Hf O O Hf Hf O O Hf Hf O O O Hf O O Hf O O Hf O O O O O Hf Hf O O Hf O O Hf O O Hf Hf O O O O O O O O O O O Hf O O O O O O Tc Tc O O O O O O O O O B O O O Tc B Tc O O Tc O O O O O Tc O O", "tags": "00011000001101010111011001100101111101110100111110001101111001001010101012121222221222212211211211212121112211121121212211221222211121121121112211111111111111111111111111111111", "positions_angstrom": [[0.76, 0.581, 6.186], [4.452, 4.374, 8.352], [8.65, 3.185, 7.075], [3.76, 3.679, 12.317], [9.712, 4.462, 10.86], [4.683, 7.5, 6.885], [5.706, 1.906, 6.278], [0.191, 9.733, 6.893], [2.17, 0.05, 5.533], [8.631, 1.666, 6.486], [7.617, 6.709, 11.091], [5.664, 1.156, 12.073], [9.533, 9.768, 8.035], [0.634, 4.857, 14.095], [4.379, 6.017, 6.273], [0.721, 4.586, 11.435], [1.183, 1.844, 7.111], [1.204, 1.096, 10.597], [9.064, 3.154, 11.532], [9.237, 2.059, 12.683], [5.341, 3.475, 6.014], [5.463, 10.193, 9.884], [6.456, 7.912, 12.692], [3.704, 10.429, 7.788], [3.813, 7.754, 8.241], [3.395, 10.42, 11.609], [1.265, 7.861, 9.667], [9.352, 4.511, 7.679], [2.787, 3.875, 6.375], [1.381, 5.337, 12.73], [4.206, 8.718, 5.895], [0.5, 3.424, 14.83], [9.972, 9.976, 9.574], [-0.009, 4.622, 18.882], [5.367, 8.986, 12.303], [9.343, 8.362, 14.861], [7.197, 1.58, 5.736], [7.864, 8.16, 11.848], [3.271, 4.32, 9.424], [8.868, 5.753, 11.34], [8.646, 0.603, 7.728], [4.062, 4.1, 10.794], [1.56, 3.396, 7.323], [2.054, 3.38, 8.868], [2.821, 7.327, 9.436], [2.922, 4.908, 12.952], [1.586, 8.015, 11.315], [2.747, 1.277, 11.009], [3.21, 7.826, 10.964], [7.62, 7.162, 8.034], [9.89, 1.242, 5.493], [4.726, 0.668, 8.819], [5.016, 10.303, 11.477], [2.78, 2.395, 12.174], [8.622, 8.436, 8.031], [0.071, -0.003, 10.961], [7.194, 6.807, 9.545], [3.732, 1.594, 9.746], [5.824, 2.51, 15.406], [9.582, 4.357, 9.275], [0.354, 4.46, 7.044], [0.802, 9.322, 11.797], [4.675, 0.869, 5.559], [4.265, 4.461, 6.728], [9.465, 0.641, 11.965], [3.661, 10.243, 6.163], [2.579, 5.759, 9.398], [8.454, 5.859, 7.45], [1.212, 6.909, 12.437], [5.608, 1.663, 7.895], [1.728, 3.178, 20.376], [6.298, 7.531, 7.147], [1.776, 4.849, 22.473], [6.034, 1.432, 26.473], [10.375, 2.369, 13.782], [4.596, 1.431, 24.948], [5.673, 1.298, 21.103], [9.852, 4.927, 24.943], [5.709, 10.18, 24.661], [8.479, 4.926, 26.412], [3.183, 6.687, 24.468], [9.846, 1.431, 24.945], [7.085, 4.916, 22.663], [4.594, 8.433, 24.953], [3.181, 10.184, 24.465], [7.182, 10.18, 26.046], [8.441, 3.171, 24.46], [2.903, 6.698, 22.328], [7.184, 6.679, 26.046], [7.185, 3.176, 26.044], [5.163, 1.124, 18.858], [9.591, 4.968, 22.784], [3.223, 8.436, 26.425], [0.249, 5.024, 21.098], [7.043, 8.408, 22.575], [8.434, 6.681, 24.461], [2.898, 10.175, 22.331], [8.176, 10.137, 22.349], [0.782, 8.432, 26.473], [0.781, 10.392, 16.61], [1.932, 6.681, 26.05], [8.175, 3.147, 22.344], [5.718, 3.18, 24.652], [9.574, 1.401, 22.797], [9.525, 10.185, 20.876], [2.933, 3.195, 22.376], [0.468, 3.179, 24.652], [6.04, 4.927, 26.473], [0.267, 1.35, 21.094], [1.788, 8.435, 22.58], [2.662, 5.345, 18.871], [1.934, 3.179, 26.047], [4.111, 3.494, 20.619], [1.517, 10.179, 20.831], [0.461, 6.681, 24.66], [4.305, 10.174, 20.939], [0.459, 10.182, 24.659], [8.19, 6.698, 22.335], [1.93, 10.182, 26.049], [8.475, 8.431, 26.416], [7.066, 1.401, 22.589], [5.572, 8.409, 21.102], [3.225, 1.432, 26.422], [3.19, 3.178, 24.464], [5.664, 4.995, 21.246], [5.71, 6.682, 24.662], [0.788, 4.928, 26.473], [9.846, 8.432, 24.945], [4.601, 4.928, 24.949], [4.299, 8.409, 22.791], [5.437, 8.374, 19.014], [9.591, 8.409, 22.764], [8.431, 10.182, 24.459], [4.35, 4.854, 22.82], [4.36, 1.571, 22.697], [6.035, 8.43, 26.476], [6.786, 6.624, 20.811], [5.207, 6.263, 17.646], [0.782, 1.434, 26.474], [6.652, 3.172, 20.836], [0.356, 8.434, 21.089], [4.452, 3.57, 18.156], [3.228, 4.93, 26.418], [8.475, 1.426, 26.418], [8.705, 10.269, 17.488], [3.502, 1.448, 16.438], [3.143, 9.815, 18.216], [4.35, 0.273, 17.593], [9.693, 4.959, 17.405], [1.494, 6.702, 20.808], [4.303, 6.616, 20.919], [8.358, 5.802, 15.089], [1.902, 2.789, 15.344], [6.096, 0.236, 14.334], [7.862, 2.187, 13.578], [10.05, 3.638, 16.156], [1.78, 1.537, 22.489], [9.65, 3.173, 20.943], [5.33, 7.29, 18.314], [6.568, 7.886, 14.307], [0.114, 1.206, 18.938], [6.79, 10.166, 20.795], [3.024, 3.737, 19.028], [2.447, 2.344, 16.507], [6.116, 1.85, 13.894], [9.528, 6.659, 20.811], [8.068, 5.026, 17.74], [8.025, 7.446, 15.354], [10.261, 6.452, 16.927], [6.278, 6.413, 12.019], [7.69, 7.744, 16.96], [5.388, 9.876, 16.649], [5.066, 3.315, 13.186], [-0.188, 10.261, 17.992], [2.015, 2.81, 17.719], [0.186, 8.788, 18.852]]}, "run_times": ["melt and quench of 2 cells with the learned potential PET-MAD, 64 runs (176 atoms): 3,810 to 7,221 s each on 4 vCPUs (AMD EPYC).", "r²SCAN relaxation, 127 runs (176 atoms): 197 to 989 s each on 16 vCPUs (AMD EPYC, Intel Xeon).", "HSE06 single point, 3 runs (176 atoms): 1,290 to 1,454 s each on 16 vCPUs (AMD EPYC, Intel Xeon)."]}